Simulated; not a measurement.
{"formula": "C10H13N3O6", "space_group": "P1", "property": "relaxed structure and formation energy", "method": {"name": "r²SCAN+rVV10", "program": "dft", "known_error": "On molecular and organic crystals with hydrogen in our tests, none with a Hubbard U, it put 14 formation energies 0.1 eV per atom below their measured enthalpies, and made volumes 5% too small, on average. Its competing phases and elements may have used any of our builds. Put on one zero, their energies agreed within 0.13 meV per atom in nine of ten, but about one magnetic run in fifty ended in another state."}, "notes": ["The hull is built from a list of measured and predicted phases of these elements, in the same method. Most of those were relaxed by a learned potential and then loosely by DFT, which in a few left the potential's cell as it was.", "The formation energy leaves out zero-point energy, which matters with so much hydrogen, and in our tests those of compounds rich in N–H bonds lay 0.06 to 0.19 eV per atom below their measured enthalpies.", "The cohesive energy is relative to free atoms, and not to free molecules.", "An organic compound can lie far above the hull and still keep, since its bonds change only over high barriers.", "The groups are judged by their atoms' distances, and leave out bonds to metals.", "A label such as C1 counts that element's sites, in the structure's order.", "The formation energy is relative to graphite, H₂ molecules, O₂ molecules and N₂ molecules.", "Our list of phases has no other structure of this formula, so none was compared.", "In a crystal of molecules, the gap in r²SCAN+rVV10 was typically 35 to 45% narrower than by G₀W₀ in our tests."], "values": {"formation_energy_eV_per_atom": -0.481, "energy_above_hull_meV_per_atom": 173, "cohesive_energy_eV_per_atom": 4.82, "band_gap_eV": 2.79, "gap_is_direct": false, "least_direct_gap_eV": 2.8, "density_g_per_cm3": 1.65, "volume_Å3_per_atom": 8.51, "magnetic_order": "none", "covalent_groups_of_non_metals_per_formula_unit": {"C6H10N3O2": 1, "C4H3O4": 1}, "dimensions_of_bonding": 0, "is_polar": true, "nearest_neighbours_Å": {"H–N": 1.02, "C–H": 1.07, "H–O": 1.08, "C–O": 1.23, "C–C": 1.34}, "neighbours": {"C1 and C10": "1 H at 1.09 Å, 1 N at 1.49 Å and 2 C at 1.53 to 1.54 Å", "C2 and C8": "2 C at 1.36 to 1.49 Å and 1 N at 1.38 Å", "C3 and C6": "1 H at 1.07 Å and 2 N at 1.32 to 1.33 Å (N–C–N 108 to 109°)", "C4 and C7": "1 H at 1.08 Å, 1 C at 1.36 to 1.37 Å and 1 N at 1.37 Å (C–C–N 107°)", "C5, C9, C13, C14, C17 and C20": "2 O at 1.23 to 1.30 Å (121 to 127° apart) and 1 C at 1.48 to 1.54 Å", "C11, C15, C16 and C18": "1 H at 1.08 to 1.09 Å and 2 C at 1.34 to 1.49 Å (C–C–C 130 to 131°)", "C12 and C19": "2 H at 1.09 Å (108 to 109° apart) and 2 C at 1.48 to 1.53 Å (C–C–C 113 to 115°)", "H1, H6, H7, H8 and H24": "1 N at 1.03 to 1.04 Å, facing 1 O at 1.75 to 1.98 Å (N–H···O 154 to 169°)", "H2 and H14": "2 O (1 at 1.08 to 1.09 and 1 at 1.33 to 1.34 Å) (177° apart)", "H3, H9, H13 and H16": "1 N at 1.05 to 1.07 Å, facing 1 O at 1.64 to 1.72 Å (N–H···O 165 to 172°)", "H4, H5, H10, H12, H15, H17, H18, H19, H20, H21, H22, H23, H25 and H26": "1 C at 1.07 to 1.09 Å", "H11": "1 N at 1.02 Å, facing 1 O at 2.22 Å (N–H···O 136°)", "O1 and O6": "1 C at 1.28 Å and 1 H at 1.33 to 1.34 Å", "O2 and O5": "1 H at 1.08 to 1.09 Å and 1 C at 1.30 Å", "O3, O4, O7, O8, O9, O10, O11 and O12": "1 C at 1.23 to 1.26 Å", "N1, N3, N4 and N6": "1 H at 1.04 to 1.05 Å and 2 C at 1.32 to 1.38 Å (C–N–C 109°)", "N2 and N5": "3 H at 1.02 to 1.07 Å and 1 C at 1.49 Å"}, "lowest_mixture_of_other_formulas": [{"formula": "(NH4)4(CO3)(HCO3)2·H2O", "space_group": "Fmm2", "share_of_atoms": 0.578, "formation_energy_eV_per_atom": -0.915, "structure_is_from": "the Materials Project"}, {"formula": "C", "share_of_atoms": 0.25}, {"formula": "NH4CH2O2N", "space_group": "Ibam", "share_of_atoms": 0.172, "formation_energy_eV_per_atom": -0.731, "structure_is_from": "the Materials Project"}], "energy_above_that_mixture_meV_per_atom": 173}, "structure": {"cell": {"a": 5.363, "b": 9.218, "c": 12.058, "alpha": 108.34, "beta": 99.7, "gamma": 98.58}, "sites": [["C", "1a", 0, 0, 0], ["C", "1a", -0.0067, 0.0083, 0.793], ["C", "1a", 0.1581, 0.1273, 0.6802], ["C", "1a", 0.164, 0.9276, 0.7419], ["C", "1a", 0.1873, 0.8872, 0.9945], ["C", "1a", 0.3465, 0.5188, 0.2911], ["C", "1a", 0.3629, 0.721, 0.2316], ["C", "1a", 0.5254, 0.6343, 0.18], ["C", "1a", 0.5951, 0.0265, 0.4644], ["C", "1a", 0.62, 0.5398, 0.9731], ["C", "1a", 0.6646, 0.5422, 0.6433], ["C", "1a", 0.6875, 0.6649, 0.0984], ["C", "1a", 0.6919, 0.3857, 0.9761], ["C", "1a", 0.694, 0.2115, 0.2794], ["C", "1a", 0.7093, 0.6228, 0.5708], ["C", "1a", 0.8021, 0.0311, 0.3973], ["C", "1a", 0.8094, 0.4334, 0.6816], ["C", "1a", 0.8429, 0.1072, 0.3215], ["C", "1a", 0.8355, 0.9803, 0.8775], ["C", "1a", 0.9159, 0.6272, 0.5036], ["H", "1a", 0.0364, 0.2444, 0.0577], ["H", "1a", 0.0737, 0.492, 0.5794], ["H", "1a", 0.1247, 0.6804, 0.3541], ["H", "1a", 0.1965, 0.2086, 0.6348], ["H", "1a", 0.22, 0.8239, 0.7511], ["H", "1a", 0.2402, 0.1809, 0.1478], ["H", "1a", 0.2988, 0.1868, 0.0185], ["H", "1a", 0.2203, 0.4565, 0.9547], ["H", "1a", 0.2756, 0.6185, 0.9209], ["H", "1a", 0.2979, 0.4378, 0.3355], ["H", "1a", 0.3055, 0.4457, 0.827], ["H", "1a", 0.3196, 0.8278, 0.2228], ["H", "1a", 0.3934, 0.9741, 0.6186], ["H", "1a", 0.4338, 0.1582, 0.387], ["H", "1a", 0.4942, 0.5532, 0.6801], ["H", "1a", 0.6215, 0.4222, 0.2061], ["H", "1a", 0.5763, 0.6952, 0.554], ["H", "1a", 0.6618, 0.7767, 0.0903], ["H", "1a", 0.7336, 0.584, 0.9192], ["H", "1a", 0.7014, 0.0595, 0.8901], ["H", "1a", 0.7224, 0.86, 0.8407], ["H", "1a", 0.8919, 0.6737, 0.1349], ["H", "1a", 0.8658, 0.9791, 0.0552], ["H", "1a", 0.8791, 0.2141, 0.7653], ["H", "1a", 0.9384, 0.9617, 0.4165], ["H", "1a", 1.0134, 0.0954, 0.285], ["O", "1a", 0.033, 0.424, 0.6588], ["O", "1a", 0.0972, 0.5498, 0.5147], ["O", "1a", 0.0991, 0.7496, 0.92], ["O", "1a", 0.4054, 0.9401, 0.064], ["O", "1a", 0.4112, 0.1018, 0.4519], ["O", "1a", 0.4736, 0.2243, 0.3053], ["O", "1a", 0.5124, 0.2685, 0.9481], ["O", "1a", 0.6015, 0.9499, 0.532], ["O", "1a", 0.7043, 0.3565, 0.7362], ["O", "1a", 0.7931, 0.2835, 0.2203], ["O", "1a", 0.9111, 0.7049, 0.4367], ["O", "1a", 0.9308, 0.3928, 0.0097], ["N", "1a", -0.0044, 0.1328, 0.7528], ["N", "1a", 0.1521, 0.1634, 0.0607], ["N", "1a", 0.2553, 0.647, 0.3001], ["N", "1a", 0.2629, 0.0043, 0.673], ["N", "1a", 0.3413, 0.5134, 0.9158], ["N", "1a", 0.5093, 0.5074, 0.2182]], "relaxed_in": "r²SCAN+rVV10", "before_relaxation": {"source": "a measured one from the Crystallography Open Database", "space_group": "P1", "cell": {"a": 5.389, "b": 9.385, "c": 12.368, "alpha": 107.05, "beta": 98.57, "gamma": 97.3}, "sites": [["C", "1a", 0, 0, 0], ["C", "1a", 0.0029, 0.0139, 0.7993], ["C", "1a", 0.163, 0.1316, 0.6875], ["C", "1a", 0.1705, 0.9342, 0.7467], ["C", "1a", 0.1871, 0.8878, 0.9967], ["C", "1a", 0.353, 0.5147, 0.2927], ["C", "1a", 0.3627, 0.7109, 0.2324], ["C", "1a", 0.5215, 0.6274, 0.181], ["C", "1a", 0.5952, 0.0274, 0.4678], ["C", "1a", 0.6203, 0.5398, 0.9789], ["C", "1a", 0.6732, 0.5491, 0.647], ["C", "1a", 0.683, 0.6576, 0.0992], ["C", "1a", 0.6877, 0.3859, 0.9791], ["C", "1a", 0.6925, 0.202, 0.2812], ["C", "1a", 0.7168, 0.6246, 0.5728], ["C", "1a", 0.7982, 0.0283, 0.3995], ["C", "1a", 0.8178, 0.4416, 0.6864], ["C", "1a", 0.8392, 0.0986, 0.3233], ["C", "1a", 0.8425, 0.9864, 0.8828], ["C", "1a", 0.9197, 0.6253, 0.5049], ["H", "1a", 0.035, 0.2212, 0.0683], ["H", "1a", 0.063, 0.4912, 0.5963], ["H", "1a", 0.1508, 0.671, 0.344], ["H", "1a", 0.1979, 0.2024, 0.65], ["H", "1a", 0.2139, 0.8449, 0.7555], ["H", "1a", 0.2345, 0.1628, 0.1258], ["H", "1a", 0.2485, 0.1807, 0.0139], ["H", "1a", 0.2485, 0.49, 0.9692], ["H", "1a", 0.3123, 0.6086, 0.9192], ["H", "1a", 0.3139, 0.4455, 0.3309], ["H", "1a", 0.3136, 0.4517, 0.8555], ["H", "1a", 0.3287, 0.8016, 0.2227], ["H", "1a", 0.3714, 0.984, 0.6355], ["H", "1a", 0.4177, 0.1575, 0.4003], ["H", "1a", 0.53, 0.5665, 0.6792], ["H", "1a", 0.5972, 0.4316, 0.2007], ["H", "1a", 0.5999, 0.6866, 0.5624], ["H", "1a", 0.6653, 0.7558, 0.0913], ["H", "1a", 0.7225, 0.5779, 0.9307], ["H", "1a", 0.7276, 0.0588, 0.8939], ["H", "1a", 0.7393, 0.8857, 0.8501], ["H", "1a", 0.8601, 0.6634, 0.1326], ["H", "1a", 0.8801, 0.9797, 0.0483], ["H", "1a", 0.9113, 0.2059, 0.7784], ["H", "1a", 0.9185, 0.9692, 0.4123], ["H", "1a", 0.9821, 0.0803, 0.2913], ["O", "1a", 0.039, 0.4306, 0.6631], ["O", "1a", 0.1013, 0.5501, 0.5192], ["O", "1a", 0.1069, 0.7568, 0.9281], ["O", "1a", 0.3948, 0.9358, 0.0629], ["O", "1a", 0.4141, 0.1002, 0.4546], ["O", "1a", 0.4726, 0.2152, 0.3059], ["O", "1a", 0.5138, 0.277, 0.9545], ["O", "1a", 0.6074, 0.9585, 0.5383], ["O", "1a", 0.7205, 0.372, 0.7442], ["O", "1a", 0.7879, 0.2689, 0.2205], ["O", "1a", 0.9138, 0.6968, 0.4379], ["O", "1a", 0.9233, 0.388, 0.0089], ["N", "1a", 0.002, 0.1368, 0.7595], ["N", "1a", 0.1439, 0.1569, 0.0578], ["N", "1a", 0.2587, 0.6396, 0.3019], ["N", "1a", 0.2629, 0.0115, 0.6783], ["N", "1a", 0.346, 0.5206, 0.9253], ["N", "1a", 0.5128, 0.5038, 0.2202]]}}, "measured": ["Measured at an unlisted temperature: a = 5.389 Å, b = 9.385 Å, c = 12.368 Å, α = 107.05°, β = 98.57° and γ = 97.30° (Acta Crystallographica B, 2000; COD 2102097). The relaxed volume is 6.4% smaller. In the measured cell, the relaxed fractional coordinates put every atom but H within 0.15 Å of its measured place, and every H within 0.31 Å. A measured place of H is often rough, above all where it was found with X-rays, which hardly see H and put it too near the atom that it is bonded to."], "notes_on_the_results": {"notes": ["DFT reaches this structure both by itself and after a learned potential has taken the relaxation's first steps. No distortion of lower symmetry was looked for, except any that an order of spins or orbitals brings, so the crystal may be unstable against one.", "Its volume ends 6% smaller than in the measured structure from which it began. The calculation leaves out thermal and zero-point expansion.", "The strongest bonds, judged by their lengths, form separate C₆H₁₀O₂N₃ and C₄H₃O₄ groups, and the shortest contact between those is H–O at 1.64 Å. Between atoms other than H it is O–N at 2.68 Å.", "No moments survive from a start with parallel spins.", "The band gap is indirect, from a point near k = (0.22, 0.33, −0.14) to the zone-boundary point k = (0.5, −0.5, 0). The least direct gap lies at the zone-boundary point k = (0.5, −0.5, 0). Here k is in the reciprocal axes of the conventional cell."]}, "run_times": {"relaxation_and_ground_state": ["The learned potential PET-MAD, first guess at the structure, which DFT may not use (64 atoms): 82 s on 4 vCPUs (AMD EPYC).", "r²SCAN+rVV10 single point, 2 runs (64 atoms, spin-polarised): 17 s (16 k-points) and 33 s (20 k-points) on 16 vCPUs.", "r²SCAN+rVV10 relaxation, 4 runs (64 atoms): from 13 s (24 k-points, 2 steps) to 50 s (16 k-points, 13 steps) on 16 vCPUs, summing to 2.3 min.", "r²SCAN+rVV10 single point with band energies, 3 runs (64 atoms, 24 k-points): from 20 s (bands at 30 k-points) to 40 s (bands at 38 k-points) on 16 vCPUs, summing to 94 s.", "Together these used 81 vCPU-minutes."]}}